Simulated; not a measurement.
{"formula": "Sr2Ti2SbAsOF2", "space_group": "I4mm", "property": "a calculation that gave no result", "of": {"calculation": "a fit to the energies of spin orders", "settings": {"transition": "Néel"}}, "method": {"name": "a fit to the energies of spin orders, for the crystal as relaxed in r²SCAN", "program": "The DFT code for the ground state"}, "notes": ["The remaining notes are on the crystal's structure and ground state.", "r²SCAN can choose the wrong magnetic order, or give one to a crystal that really has none."], "caution": "Some of these results are doubtful; see the notes after them.", "structure": {"cell": {"a": 4.087, "c": 20.195}, "sites": [["Sr", "2a", 0, 0, 0], ["Sr", "2a", 0, 0, 0.3612], ["Ti", "4b", 0, 0.5, 0.1655], ["Sb", "2a", 0, 0, 0.766], ["As", "2a", 0, 0, 0.5784], ["O", "2a", 0, 0, 0.1615], ["F", "4b", 0, 0.5, 0.4287]], "relaxed_in": "r²SCAN", "starting_structure": "a calculated one from the Open Quantum Materials Database"}, "ground_state": {"method": "r²SCAN", "program": "dft", "energy_above_hull_meV_per_atom": 0, "magnetic_order": "antiferromagnetic"}, "notes_on_the_results": {"notes": ["Those differ slightly, which adds to the error of any difference between the runs, and can by itself fail a check.", "The calculation in r²SCAN gave no ordering temperature. The couplings were to be fitted to the energies of collinear orders. 13 runs were made, in cells of up to 36 atoms, of which 6 are left out, for moments that changed their sizes or directions. The k-meshes have 32 to 100 points. The order's distortion, which is averaged out of the structure, is left out of these runs too. It lowers the calculated order, so the model can understate that order's stability and its ordering temperature. That leaves too few to fix the couplings, so there are no values. Spins that turn over or change size with their order don't follow a Heisenberg model.", "The remaining notes are on the crystal's structure and ground state.", "In its magnetic order, a distortion shifts atoms by up to 0.03 Å, which is averaged out in the structure that is given.", "The ground state's band edges weren't searched for again with spin–orbit coupling, so its gap with that may be too wide.", "Without a U, the gap in r²SCAN of a compound with moments on an open d shell can be several times too narrow."]}, "run_times": {"this_calculation": ["r²SCAN single point, 9 runs (spin-polarised): from 11 s to 23 s (both of those: 18 atoms, 75 k-points) on 16 vCPUs, summing to 2.4 min.", "r²SCAN single point, 5 runs (spin-polarised): from 23 s (9 atoms, 100 k-points) to 51 s (18 atoms, 50 k-points) on 4 vCPUs (AMD EPYC), summing to 3.0 min.", "r²SCAN single point (9 atoms, 100 k-points, spin-polarised): 5.0 min on 4 vCPUs (AMD EPYC).", "r²SCAN single point (18 atoms, 60 k-points, spin-polarised): 51 s on 16 vCPUs (AMD EPYC).", "Together these used 83 vCPU-minutes."]}}